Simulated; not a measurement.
{"formula": "BaMg2Ge2", "space_group": "I4/mmm", "property": "Seebeck coefficient against doping and temperature", "of": {"carriers": "holes"}, "method": {"name": "Boltzmann equation at a constant relaxation time, on HSE06's bands with spin–orbit coupling, as our own script fitted them to its levels and r²SCAN's", "program": "The DFT code and BoltzTraP2 26.3.1", "known_error": "In our tests on five undoped semimetals at 300 K, it had the wrong sign in two, and missed the measured coefficients by 8 to 79 μV/K, while it gave another, Fe₂VAl, a false gap of about 1 eV. In later tests with the DFT code on ScAs and WSi₂, whose bands overlap by over 1 eV, it had the right signs, and missed their small coefficients by up to 7 μV/K. Our only test on a doped crystal whose bands overlap by over 0.1 eV in r²SCAN was Cu₃SbSe₄, which is really a semiconductor, and there it missed measured coefficients by up to 370 μV/K."}, "notes": ["BoltzTraP2 interpolated the bands from 698 k-points that symmetry leaves distinct, and misses further points near the edges by about 5 meV.", "Each mass is that of one parabolic band with as many holes and the same conductivity or Seebeck coefficient. Those are of the holes alone, and count the undoped crystal's own among them.", "The values without an axis are for grains of all orientations side by side.", "While one sign of carrier conducts, the coefficient depends on how the relaxation time changes with energy, and not on its length. The second set of values has scattering in proportion to the density of states, which in doped crystals missed measurements by more, nearly always falling short, and sometimes had the wrong sign. Among undoped semimetals it had the measured sign in CoSi, NbP, NbAs, TaAs and ScAs, but on r²SCAN's bands not in Fe₂VAl.", "Doping only moves the Fermi level in the static crystal's bands, which is crude at 10²¹ per cm³. Phonon drag and polarons are left out, and whether the crystal can be so doped or so heated isn't calculated."], "caution": "Some of these results are doubtful; see the notes after them.", "structure": {"cell": {"a": 4.666, "c": 11.353}, "sites": [["Ba", "2a", 0, 0, 0], ["Mg", "4d", 0, 0.5, 0.25], ["Ge", "4e", 0, 0, 0.3839]], "relaxed_in": "r²SCAN", "starting_structure": "a measured one from the Crystallography Open Database"}, "values": {"net_doping_per_cm3": [1e+18, 1e+19, 1e+20, 1e+21], "seebeck_coefficient_microvolt_per_K": {"300 K": [0, 0, 2, 12], "600 K": [-4, -4, 1, 24], "900 K": [-15, -14, -9, 31]}, "seebeck_coefficient_with_scattering_by_density_of_states_microvolt_per_K": {"300 K": [10, 10, 11, 4], "600 K": [15, 15, 16, 11], "900 K": [18, 18, 19, 18]}, "seebeck_coefficient_by_axis_microvolt_per_K": {"a": {"300 K": [6, 6, 9, 12], "600 K": [12, 12, 15, 27], "900 K": [15, 16, 19, 38]}, "c": {"300 K": [-14, -13, -12, 9], "600 K": [-37, -37, -31, 16], "900 K": [-73, -72, -65, 10]}}, "conductivity_over_relaxation_time_1e18_per_ohm_m_s": {"300 K": [73, 73, 73, 90], "600 K": [77, 77, 77, 92], "900 K": [85, 85, 85, 96]}, "conductivity_over_relaxation_time_by_axis_1e18_per_ohm_m_s": {"a": {"300 K": [74, 74, 76, 100], "600 K": [78, 78, 80, 100], "900 K": [84, 84, 85, 110]}, "c": {"300 K": [70, 70, 68, 65], "600 K": [75, 74, 72, 69], "900 K": [87, 87, 84, 75]}}, "undoped_seebeck_coefficient_microvolt_per_K": {"300 K": 0, "600 K": -4, "900 K": -15}, "undoped_seebeck_coefficient_with_scattering_by_density_of_states_microvolt_per_K": {"300 K": 10, "600 K": 15, "900 K": 18}, "undoped_seebeck_coefficient_by_axis_microvolt_per_K": {"a": {"300 K": 6, "600 K": 12, "900 K": 15}, "c": {"300 K": -14, "600 K": -37, "900 K": -73}}, "undoped_conductivity_over_relaxation_time_1e18_per_ohm_m_s": {"300 K": 73, "600 K": 77, "900 K": 85}, "undoped_conductivity_over_relaxation_time_by_axis_1e18_per_ohm_m_s": {"a": {"300 K": 74, "600 K": 78, "900 K": 84}, "c": {"300 K": 70, "600 K": 75, "900 K": 87}}, "undoped_carriers_of_each_sign_per_cm3": {"300 K": 3.6e+20, "600 K": 4e+20, "900 K": 4.9e+20}, "fermi_level_below_the_valence_band_top_eV": {"300 K": [0.24, 0.24, 0.26, 0.43], "600 K": [0.25, 0.25, 0.26, 0.43], "900 K": [0.26, 0.26, 0.27, 0.42]}, "conductivity_mass_in_electron_masses": {"300 K": [0.24, 0.24, 0.25, 0.35], "600 K": [0.26, 0.26, 0.27, 0.36], "900 K": [0.29, 0.29, 0.3, 0.37]}, "seebeck_mass_in_electron_masses": {"300 K": [0.71, 0.71, 0.71, 0.62], "600 K": [0.71, 0.71, 0.7, 0.72], "900 K": [0.72, 0.72, 0.72, 0.77]}, "highest_power_factor_over_relaxation_time_1e10_W_per_m_K2_s": {"300 K": 1.2, "600 K": 5.4, "900 K": 9.0}, "doping_at_that_power_factor_per_cm3": {"300 K": 1e+21, "600 K": 1e+21, "900 K": 1e+21}, "seebeck_coefficient_at_that_power_factor_microvolt_per_K": {"300 K": 12, "600 K": 24, "900 K": 31}, "overlap_of_these_bands_eV": 0.54}, "ground_state": {"method": "r²SCAN", "program": "dft", "energy_above_hull_meV_per_atom": 0, "magnetic_order": "none"}, "notes_on_the_results": {"notes": ["The bands are r²SCAN's, corrected by a fit to HSE06's own levels at 46 k-points. Near the edges the fit misses a point that is left out of it by about 8 meV, on average.", "The bands have an overlap of 0.54 eV, against an overlap of 0.56 eV in r²SCAN with spin–orbit coupling. A narrow gap or an overlap can change much with the method, and these results with it.", "Within 0.3 eV of their top, the valence bands have maxima at a point near k = (0.27, 0, 0.99) (4 valleys) and at the zone-boundary point k = (0, 0, 1) (one valley, 0.16 eV lower). Here k is in the reciprocal axes of the conventional cell. Valleys with a barrier of under 15 meV between them count as one.", "If the real crystal has a gap, even HSE06 may leave it too narrow or closed, since the structure was relaxed without one, which can move the bonds that set it.", "The undoped crystal's own electrons and holes change the coefficient by 10 μV/K or more up to 10²⁰ per cm³ at 300 K, up to 10²¹ at 600 K and up to 10²¹ at 900 K, and the second set's often at heavier doping and lower temperature too. Those values, of which some even have their sign reversed, hang on the overlap, and on giving electrons and holes the same relaxation time.", "The undoped values hang on the overlap, and the coefficient above all on the assumption that electrons and holes have the same relaxation time. At 600 and 900 K the two sets disagree even in its sign, so the bands alone don't settle it.", "The highest power factor is sought among the dopings of 10¹⁷ to 10²¹ per cm³ that give the coefficient the carriers' own sign, and leave the Fermi level within 0.5 eV of the overlap. At 300, 600 and 900 K it is still rising at one of those limits. At 300, 600 and 900 K its coefficient is under 100 μV/K in size, so the carriers' own conduction of heat would leave a poor thermoelectric."]}, "run_times": {"this_property": ["r²SCAN+SOC single point with band energies, 10 runs (5 atoms, 400 k-points): from 7 s (bands at 38 k-points) to 24 s (bands at 132 k-points) on 16 vCPUs (AMD EPYC), summing to 2.1 min.", "Gaussian-process model of a hybrid's correction to the bands, 3 runs: 2 s each on 4 vCPUs (AMD EPYC), summing to 6 s.", "HSE06+SOC single point with band energies, 2 runs (5 atoms, 75 k-points, light settings): 4.6 min (bands at 15 k-points) and 6.8 min (bands at 19 k-points) on 16 vCPUs (AMD EPYC).", "BoltzTraP2, band interpolation and Boltzmann transport (5 atoms, 5 bands, 698 irreducible k-points): 20 s on 4 vCPUs (AMD EPYC).", "BoltzTraP2, band interpolation and search for valleys (5 atoms, 5 bands, 698 irreducible k-points): 19 s on 4 vCPUs (AMD EPYC).", "Together these used 3.7 vCPU-hours."]}}